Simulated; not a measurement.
{"formula": "K3ZnF5", "space_group": "I4/mcm", "property": "relaxed structure and formation energy", "method": {"name": "r²SCAN", "program": "dft", "known_error": "On oxides and halides in our tests, it missed measured formation enthalpies by 0.07 eV per atom and volumes by 1% on average. Its competing phases and elements may have used any of our builds. Put on one zero, their energies agreed within 0.13 meV per atom in nine of ten, but about one magnetic run in fifty ended in another state."}, "notes": ["A learned potential took the relaxation's first steps, and DFT finished it. No distortion of lower symmetry was looked for, except any that an order of spins or orbitals brings, so the crystal may be unstable against one.", "The hull is built from a list of measured and predicted phases of these elements, in the same method. Most of those were relaxed by a learned potential and then loosely by DFT, which in a few left the potential's cell as it was.", "A label such as K1 counts that element's sites, in the structure's order.", "The formation energy is relative to bcc K, hcp Zn and F₂ molecules.", "Our list of phases has no other structure of this formula, so none was compared.", "The gap of a halide in r²SCAN is typically 25 to 35% too narrow, by our tests."], "structure": {"cell": {"a": 7.058, "c": 11.988}, "sites": [["K", "4a", 0, 0, 0.25], ["K", "8h", 0.1706, 0.6706, 0], ["Zn", "4b", 0, 0.5, 0.25], ["F", "4c", 0, 0, 0], ["F", "16l", 0.1471, 0.6471, 0.3485]], "relaxed_in": "r²SCAN", "before_relaxation": {"source": "a calculated one from the Alexandria database", "space_group": "I4/mcm", "cell": {"a": 7.26, "c": 12.255}, "sites": [["K", "4a", 0, 0, 0.25], ["K", "8h", 0.1763, 0.6763, 0], ["Zn", "4b", 0, 0.5, 0.25], ["F", "4c", 0, 0, 0], ["F", "16l", 0.1453, 0.6453, 0.3485]]}}, "values": {"formation_energy_eV_per_atom": -2.823, "energy_above_hull_meV_per_atom": 63, "cohesive_energy_eV_per_atom": 3.76, "band_gap_eV": 5.1, "gap_is_direct": true, "least_direct_gap_eV": 5.1, "density_g_per_cm3": 3.09, "volume_Å3_per_atom": 16.59, "magnetic_order": "none", "dimensions_of_bonding": 3, "is_polar": false, "nearest_neighbours_Å": {"Zn–F": 1.88, "K–F": 2.57}, "neighbours": {"K1": "10 F (8 at 2.95 and 2 at 3.00 Å)", "K2": "8 F (2 at 2.57, 2 at 2.62 and 4 at 2.89 Å)", "Zn": "4 F at 1.88 Å [ZnF₄ tetrahedron, angles 102 to 113°]", "F1": "6 K (4 at 2.62 and 2 at 3.00 Å)", "F2": "1 Zn at 1.88 Å and 5 K (1 at 2.57, 2 at 2.89 and 2 at 2.95 Å)"}, "shortest_distances_of_other_pairs_Å": {"K–K": 3.41, "K–Zn": 3.45}, "lowest_mixture_of_other_formulas": [{"formula": "K2ZnF4", "space_group": "I4/mmm", "share_of_atoms": 0.778, "formation_energy_eV_per_atom": -2.874, "structure_is_from": "the Materials Project"}, {"formula": "KF", "space_group": "Fm-3m", "share_of_atoms": 0.222, "formation_energy_eV_per_atom": -2.929, "structure_is_from": "the Materials Project"}], "energy_above_that_mixture_meV_per_atom": 63}, "notes_on_the_results": {"notes": ["No moments survive from a start with parallel spins.", "The band gap is direct, at Γ."]}, "run_times": {"relaxation_and_ground_state": ["The learned potential PET-MAD, first guess at the structure, which DFT may not use (18 atoms): 19 s on 4 vCPUs (AMD EPYC).", "r²SCAN single point, 2 runs (18 atoms): 17 s (32 k-points, spin-polarised) and 21 s (128 k-points) on 4 vCPUs (Intel Xeon).", "r²SCAN relaxation (18 atoms, 32 k-points, 4 steps): 19 s on 4 vCPUs (Intel Xeon).", "r²SCAN single point with band energies (18 atoms, 32 k-points, bands at 42 k-points): 9 s on 16 vCPUs (Intel Xeon).", "r²SCAN single point with band energies (18 atoms, 32 k-points, bands at 4 k-points): 10 s on 4 vCPUs (Intel Xeon).", "Together these used 8.1 vCPU-minutes."]}}